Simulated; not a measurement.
{"formula": "CrFe2B4", "space_group": "Immm", "property": "magnetic ground state among collinear orders", "method": {"name": "r²SCAN", "program": "dft", "known_error": "On metals of V to Ni other than oxides and halides in our tests, it told rightly whether a magnet has a net moment or is an antiferromagnet in 82 of 96, made strong magnets' net moments 14% too large on average, and gave moments to 13 of 22 that have no magnetic order. Its competing phases and elements may have used any of our builds. Put on one zero, their energies agreed within 0.13 meV per atom in nine of ten, but about one magnetic run in fifty ended in another state."}, "notes": ["The moments are spins alone, and a site's is that within a sphere whose radius is about 0.4 of its atom's shortest bond.", "r²SCAN puts the magnetic metals Cr, Fe and Co too low in energy beside many of their compounds, so one that has been made can seem unstable, most of all where that element is among its competing phases.", "Plain r²SCAN's moments in the antiferromagnetic metals that we tested were about right where the measured ones are large, but 1 to 2 μB too high where those are about 2 μB or less. Plain r²SCAN also gives moments, small or large, to many metals that have no magnetic order."], "caution": "Some of these results are doubtful; see the notes after them.", "values": {"magnetic_order": "antiferromagnetic", "kind_of_order_is_decided_in_this_method": true, "net_moment_μB_per_formula_unit": 0.0, "site_moments_μB": {"Cr": [1.64, -1.64], "Fe": [1.65, -1.65]}, "list_of_orders": [{"order": "the ground state's order (spins opposed in all of the Fe–Fe pairs at 2.66 Å and all of the Cr–Fe pairs at 2.73 Å)", "energy_meV_per_magnetic_atom": -63}, {"order": "Cr opposed to Fe (spins opposed in none of the Fe–Fe pairs at 2.66 Å and all of the Cr–Fe pairs at 2.73 Å)", "energy_meV_per_magnetic_atom": -47}, {"order": "spins opposed in all of the Fe–Fe pairs at 2.66 Å and half of the Cr–Fe pairs at 2.73 Å", "energy_meV_per_magnetic_atom": -17.9}, {"order": "parallel spins", "energy_meV_per_magnetic_atom": 0}]}, "structure": {"cell": {"a": 2.989, "b": 2.954, "c": 12.474}, "sites": [["Cr", "2a", 0, 0, 0], ["Fe", "4j", 0.5, 0, 0.3157], ["B", "4i", 0, 0, 0.4317], ["B", "4j", 0.5, 0, 0.1463]], "relaxed_in": "r²SCAN", "starting_structure": "a calculated one, made by putting other elements into a structure from the Materials Project or the Crystallography Open Database and relaxing it with the learned potential PET-OMat"}, "ground_state": {"method": "r²SCAN", "program": "dft", "energy_above_hull_meV_per_atom": 10}, "notes_on_the_results": {"notes": ["By their coarse meshes of k-points, the list's energies can be several meV off.", "Spins are opposed in all of the Fe–Fe pairs at 2.66 Å and in all of the Cr–Fe pairs at 2.73 Å. The spins form alternating (001) layers, 1.6 to 2.3 Å apart.", "This is the lowest state found from 26 collinear starts. The list's distances and energies, per Cr or Fe atom, are from rougher runs with fewer k-points, on one structure close to the final one. With the two compared states relaxed and with the full k-points, this state lies 12.0 meV per Cr or Fe atom below parallel spins. The list leaves out further states, from +17.0 up."]}}